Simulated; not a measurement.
{"formula": "BaAg2SnSe2S2", "space_group": "C2", "property": "surface energy and band edges", "of": {"face": "(1 0 0)", "termination": "Ag, with SeS at 0.09 Å beneath it as cut"}, "method": {"name": "r²SCAN+rVV10 on a slab, with HSE06 for the band edges that are marked so", "program": "dft", "known_error": "In our tests on ten faces, ionisation energies were on average 0.4 eV off in HSE06 and 0.8 in r²SCAN, and up to 1.1 and 1.7 too low (MgO), and seven faces' affinities 0.3 and 0.4 eV off on average, and up to 0.9 and 1.2; the surface energy is untested."}, "notes": ["The cut breaks 3.9 Ag–S (2.80 Å), 3.9 Ag–Se (2.98 Å), 3.9 Ba–S (3.38 Å) and 3.9 Ba–Se (3.37 Å) bonds per nm², for the two new faces together.", "The slab is bare and stoichiometric. A learned potential (PET-OMat) chose its cut and starting positions, from which r²SCAN+rVV10 relaxed it, with its middle held. A reconstruction may have been missed.", "The values leave out spin–orbit coupling.", "The remaining notes are on the crystal's structure and ground state.", "r²SCAN+rVV10 puts Cu's and Ag's filled d levels too high, so such a compound's gap is typically 0.6 to 1.1 eV too narrow, and can close."], "structure": {"cell": {"a": 10.749, "b": 7.295, "c": 7, "beta": 130.13}, "sites": [["Ag", "4c", 0.183, 0, 0.1677], ["Ba", "2a", 0, 0.4966, 0], ["Sn", "2b", 0, 0.0166, 0.5], ["Se", "4c", 0.1719, 0.8072, 0.465], ["S", "4c", 0.1713, 0.2009, 0.8723]], "relaxed_in": "r²SCAN+rVV10", "starting_structure": "a calculated one from the Open Quantum Materials Database", "slab": {"atoms": 40, "thickness_A": 20.5, "surface_cell": {"a": 7.0, "b": 7.29, "gamma": 90.0}}}, "values": {"surface_energy_J_per_m2": 0.43, "ionisation_energy_eV": 4.65, "electron_affinity_eV": 4.11, "ionisation_energy_hse06_eV": 4.96, "electron_affinity_hse06_eV": 3.89, "gap_at_face_eV": 0.54, "tensile_surface_stress_averaged_over_directions_N_per_m": 0.8, "outer_atoms_move_out_from_slab_middle_A": {"Ag": -0.22}}, "ground_state": {"method": "r²SCAN+rVV10", "program": "dft", "energy_above_hull_meV_per_atom": 4, "magnetic_order": "none"}, "run_times": {"this_property": ["The learned potential PET-OMat, first guess at the structure, which DFT may not use (8 atoms): 12 s on 4 vCPUs (AMD EPYC).", "The learned potential PET-OMat, screening and relaxations of candidate slabs, 5 runs (at most 128 atoms): from 43 s (1 face) to 3.8 min (12 faces) on 16 vCPUs (AMD EPYC), summing to 8.3 min.", "r²SCAN+rVV10 single point, 21 runs: from 17 s (32 atoms, 6 k-points, cell with vacuum) to 8.6 min (96 atoms, 27 k-points, cell with vacuum) on 16 vCPUs, summing to 43 min.", "r²SCAN+rVV10 single point, 5 runs: from 24 s (8 atoms, 160 k-points) to 41 s (8 atoms, 200 k-points) on 4 vCPUs (AMD EPYC), summing to 2.9 min.", "r²SCAN+rVV10 relaxation in a fixed cell, 9 runs (cell with vacuum): from 38 s (24 atoms, 16 k-points, 6 steps) to 7.8 min (96 atoms, 12 k-points, 9 steps) on 16 vCPUs (AMD EPYC), summing to 22 min.", "r²SCAN+rVV10 single point with band energies, 3 runs (cell with vacuum): from 74 s (40 atoms, 20 k-points, bands at 16 k-points) to 2.0 min (48 atoms, 15 k-points, bands at 17 k-points) on 16 vCPUs (AMD EPYC), summing to 4.8 min.", "r²SCAN+rVV10 single point with band energies, 2 runs (8 atoms, bands at 1 k-point): 16 s (80 k-points) and 19 s (100 k-points) on 4 vCPUs (AMD EPYC).", "HSE06 single point with band energies (8 atoms, 80 k-points, bands at 1 k-point): 39 s on 16 vCPUs (AMD EPYC).", "HSE06 single point, 4 runs (cell with vacuum): from 78 s (24 atoms, 9 k-points) to 8.7 min (64 atoms, 4 k-points) on 16 vCPUs (AMD EPYC), summing to 14 min.", "Together these used 25 vCPU-hours.", "These runs were for 6 cuts of its faces together."]}}